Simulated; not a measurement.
{"formula": "Ni6GaAl", "space_group": "P4/mmm", "property": "magnetic ground state among collinear orders", "method": {"name": "r²SCAN", "program": "dft", "known_error": "On metals of V to Ni other than oxides and halides in our tests, it told rightly whether a magnet has a net moment or is an antiferromagnet in 82 of 96, made strong magnets' net moments 14% too large on average, and gave moments to 13 of 22 that have no magnetic order. Its competing phases and elements may have used any of our builds. Put on one zero, their energies agreed within 0.13 meV per atom in nine of ten, but about one magnetic run in fifty ended in another state."}, "notes": ["The moments are spins alone, and a site's is that within a sphere whose radius is about 0.4 of its atom's shortest bond.", "A label such as Ni1 counts that element's sites, in the structure's order.", "Moments that are too large can reverse the polarisation's sign, as they do in iron.", "In our tests r²SCAN made most magnetic metals' net moments too large, a few by over half. A weak moment can be several times too large, and even a large one may not be real."], "caution": "Some of these results are doubtful; see the notes after them.", "structure": {"cell": {"a": 3.532, "c": 7.068}, "sites": [["Ni", "1a", 0, 0, 0], ["Ni", "1b", 0, 0, 0.5], ["Ni", "4i", 0, 0.5, 0.2508], ["Ga", "1c", 0.5, 0.5, 0], ["Al", "1d", 0.5, 0.5, 0.5]], "relaxed_in": "r²SCAN", "starting_structure": "a calculated one from the Materials Project"}, "values": {"magnetic_order": "ferromagnetic", "kind_of_order_is_decided_in_this_method": true, "net_moment_μB_per_formula_unit": 1.83, "magnetisation_T": 0.24, "site_moments_μB": {"Ni1": 0.35, "Ni2": 0.37, "Ni3": 0.36, "Al": -0.03}, "spin_polarisation_at_fermi_level_percent": -59, "list_of_orders": [{"order": "parallel spins", "energy_meV_per_magnetic_atom": 0}, {"order": "no moments", "energy_meV_per_magnetic_atom": 27}]}, "ground_state": {"method": "r²SCAN", "program": "dft", "energy_above_hull_meV_per_atom": 0}, "notes_on_the_results": {"notes": ["By their coarse meshes of k-points, the list's energies can be several meV off.", "The polarisation is averaged over about 0.1 eV, and is negative since it favours the minority spin.", "This is the lowest state found from 14 collinear starts. The list's distances and energies, per Ni, are from rougher runs with fewer k-points, on the structure relaxed from parallel spins. With the full k-points, and relaxed only where that promised a gain, the best other state lies 28 meV per Ni higher."]}}